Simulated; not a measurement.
{"formula": "Sr2NiMoO6", "space_group": "P2_1/c", "property": "orbital make-up of the electronic states", "method": {"name": "r²SCAN+U (U = 2.4 eV on Ni and 2.7 eV on Mo), with Löwdin's projections of the states", "program": "our DFT code", "known_error": "In our tests on eleven compounds of Cr to Ni, VASP's U, which acts on other orbitals than our DFT code's, gave the d states 1 to 9 points more of the valence edge, in one made the lowest empty state another band's, and moved the d states' centre up by up to 0.4 eV and the anion's p down by up to 0.6 in the five where those were compared, while another choice of orbitals often changes a share by 10 to 60% of itself."}, "notes": ["Our DFT code projects the states on free atoms' orbitals, made orthogonal by Löwdin's method, and our own script averages over energy, so counts and shares are approximate.", "A shell's centre is the mean energy of the middle 80% of its filled states, over all its element's atoms, and its marks are the means around their 10% and 90% points. Its count includes its share of the bonds, so a formally empty shell has one too.", "What a shell has below the lowest energy that is counted, as in the 2s bands of N, O and F, is left out, so its count can be short.", "Energies are from the valence-band top, and states are counted down to −12 eV. A shell may have gaps between its marks, so its centre is a mean and needn't be a level. Weight in a distant band can pull a mark far out, and the centre too.", "The U lowers the filled states of the shell that it acts on and raises the empty ones, so these figures depend on its size.", "The shares of the highest filled and the lowest empty state are means over any states that are degenerate with them. Those within 0.3 eV can differ, since a flatter band nearby can outweigh that state.", "The rest of the states lies in shells that aren't named, such as most elements' outer s, or in no orbital, as between the atoms. Most metals' empty p shells aren't projected on, so their neighbours' counts and shares take in part of that weight.", "The empty d shell of Sr is projected on for the shares, and not for the counts.", "The d shell of Sr is wide enough to take in part of the neighbours' states, so its weight in the filled states can be too high.", "The remaining notes are on the crystal's structure and ground state.", "In our tests on oxides of divalent Mn or Ni, the gap in r²SCAN with a U was mostly too narrow, by up to 1.8 eV.", "r²SCAN+U can choose the wrong magnetic order, or give one to a crystal that really has none."], "values": {"filled_shells": {"Ni 3d": {"electrons_per_atom": 8.2, "centre_eV": -2.39, "lower_mark_eV": -5.0, "upper_mark_eV": -0.4}, "Mo 4d": {"electrons_per_atom": 3.3, "centre_eV": -4.41, "lower_mark_eV": -5.6, "upper_mark_eV": -2.7}, "O 2p": {"electrons_per_atom": 5.1, "centre_eV": -2.33, "lower_mark_eV": -4.9, "upper_mark_eV": -0.5}}, "shares_within_0.3_eV_of_the_valence_band_top_percent": {"O 2p": 70, "Ni 3d": 25, "Mo 4d": 1, "Sr 4d": 1, "the rest": 3}, "shares_within_0.3_eV_of_the_conduction_band_bottom_percent": {"Mo 4d": 60, "O 2p": 27, "Sr 4d": 5, "Ni 3d": 2, "the rest": 5}, "shares_of_the_highest_filled_state_percent": {"O 2p": 66, "Ni 3d": 29, "Sr 4d": 1, "Mo 4d": 1, "the rest": 3}, "shares_of_the_lowest_empty_state_percent": {"Mo 4d": 63, "O 2p": 20, "Sr 4d": 9, "Ni 3d": 3, "the rest": 4}}, "structure": {"cell": {"a": 5.588, "b": 5.557, "c": 9.639, "beta": 125.39}, "sites": [["Sr", "4e", 0.2515, 0.0105, 0.7495], ["Ni", "2a", 0, 0, 0], ["Mo", "2d", 0.5, 0, 0.5], ["O", "4e", 0.2125, 0.0032, 0.2589], ["O", "4e", 0.2683, 0.7265, 0.024], ["O", "4e", 0.299, 0.2426, 0.024]], "relaxed_in": "r²SCAN+U (U = 2.4 eV on Ni and 2.7 eV on Mo)", "starting_structure": "a calculated one from the Alexandria database"}, "ground_state": {"method": "r²SCAN+U", "program": "our DFT code", "energy_above_hull_meV_per_atom": 0, "magnetic_order": "antiferromagnetic"}, "run_times": {"this_property": ["Our DFT code, r²SCAN+U single point with density of states, 2 runs (40 atoms, 45 k-points, 360-point k-mesh for the density of states, spin-polarised): 4.0 to 14 min each on 16 vCPUs (Intel Xeon).", "Of these, the runs added for the analysis of the shells (methods run: r²SCAN+U) used 3.6 vCPU-hours.", "Of these, the runs added for the analysis of the band edges (methods run: r²SCAN+U) used 65 vCPU-minutes.", "A calculation may also rest on runs that weren't added for it."]}}